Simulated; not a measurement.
{"formula": "TlPt(PO4)2", "space_group": "R-3", "property": "band gap", "method": {"name": "HSE06, without phonons or spin–orbit coupling", "program": "dft", "known_error": "In our tests HSE06 and r²SCAN disagreed on which magnets are half-metals, as on Co₂MnSi and Co₂FeSi, and we have no test of one spin's gap against measurement."}, "notes": ["HSE06 exaggerates a metal's splitting of the spins, and can make a half-metal of one that really has no such gap, or no moments.", "The calculation keeps the crystal's symmetry, so it could miss a gap that needs orbitals or charges to order, or atoms to pair.", "Spin–orbit coupling, which is left out, can open a gap in a partly filled 4d or 5d shell.", "The remaining notes are on the crystal's structure and ground state.", "Without a U, r²SCAN can turn an insulating oxide or halide with moments into a metal.", "r²SCAN can give a metal moments that are too large, or that the real one lacks, and can choose the wrong order."], "values": {"band_gap_eV": 0.0, "gap_of_one_spin_eV": 4.16, "sizes_of_the_largest_moments_within_atomic_spheres_μB": {"Tl": 0.22, "O": 0.18}}, "structure": {"cell": {"a": 4.728, "c": 24.111}, "sites": [["Tl", "3a", 0, 0, 0], ["Pt", "3b", 0, 0, 0.5], ["P", "6c", 0, 0, 0.2365], ["O", "6c", 0, 0, 0.2996], ["O", "18f", 0.0148, 0.3643, 0.8828]], "relaxed_in": "r²SCAN", "starting_structure": "a calculated one from the Alexandria database"}, "ground_state": {"method": "r²SCAN", "program": "dft", "energy_above_hull_meV_per_atom": 80, "band_gap_eV": 0.0, "band_gap_with_spin_orbit_eV": 0.0, "magnetic_order": "ferromagnetic"}, "notes_on_the_results": {"notes": ["It is a half-metal in HSE06: the majority spin has a gap of 4.16 eV, with the Fermi level about 0.2 eV above the gap's lower edge.", "In r²SCAN it isn't a half-metal.", "The remaining notes are on the crystal's structure and ground state.", "The ground state's Fermi level lies about 0.4 eV below a gap of about 2.3 eV, with 1 hole between them for every 12 atoms.", "Spin–orbit coupling takes the ground state's density of states at the Fermi level from 0.35 to 0.43 per eV per atom."]}, "run_times": {"this_property": ["HSE06 single point with band energies (12 atoms, 108 k-points, bands at 6 k-points, spin-polarised): 74 s on 16 vCPUs (Intel Xeon).", "PBEsol+U single point (12 atoms, 25 k-points, spin-polarised): 4 s on 4 vCPUs (Intel Xeon).", "HSE06 single point (12 atoms, 108 k-points, spin-polarised): 42 s on 16 vCPUs (Intel Xeon).", "Together these used 31 vCPU-minutes."]}}